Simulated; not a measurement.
{"formula": "Y2Cu3AgGe4", "space_group": "P-4m2", "property": "relaxed structure and formation energy", "method": {"name": "r²SCAN", "program": "dft", "known_error": "On alloys and other crystals with few anions or none in our tests, it missed measured formation enthalpies by 0.05 eV per atom and volumes by 1.5% on average. Its competing phases and elements may have used any of our builds. Put on one zero, their energies agreed within 0.13 meV per atom in nine of ten, but about one magnetic run in fifty ended in another state."}, "notes": ["A learned potential took the relaxation's first steps, and DFT finished it. No distortion of lower symmetry was looked for, except any that an order of spins or orbitals brings, so the crystal may be unstable against one.", "The hull is built from a list of measured and predicted phases of these elements, in the same method. Most of those were relaxed by a learned potential and then loosely by DFT, which in a few left the potential's cell as it was.", "In our tests the cohesive energies of 22 transition metals missed by 0.4 eV per atom on average, and a compound carries its elements' errors in proportion.", "The states at the Fermi level are averaged over about 0.1 eV.", "A label such as Cu1 counts that element's sites, in the structure's order.", "The formation energy is relative to hcp Y (ferromagnetic in r²SCAN, unlike the real metal; the moments lower that metal by about 40 meV per Y atom), fcc Cu, fcc Ag and diamond Ge.", "Our list of phases has no other structure of this formula, so none was compared."], "structure": {"cell": {"a": 4.121, "c": 10.309}, "sites": [["Y", "2g", 0, 0.5, 0.2539], ["Cu", "1a", 0, 0, 0], ["Cu", "2g", 0, 0.5, 0.629], ["Ag", "1b", 0.5, 0.5, 0], ["Ge", "1c", 0.5, 0.5, 0.5], ["Ge", "1d", 0, 0, 0.5], ["Ge", "2g", 0, 0.5, 0.8553]], "relaxed_in": "r²SCAN", "before_relaxation": {"source": "a calculated one from the Alexandria database", "space_group": "P-4m2", "cell": {"a": 4.179, "c": 10.297}, "sites": [["Y", "2g", 0, 0.5, 0.2547], ["Cu", "1a", 0, 0, 0], ["Cu", "2g", 0, 0.5, 0.6282], ["Ag", "1b", 0.5, 0.5, 0], ["Ge", "1c", 0.5, 0.5, 0.5], ["Ge", "1d", 0, 0, 0.5], ["Ge", "2g", 0, 0.5, 0.8561]]}}, "values": {"formation_energy_eV_per_atom": -0.448, "energy_above_hull_meV_per_atom": 74, "cohesive_energy_eV_per_atom": 4.28, "band_gap_eV": 0.0, "states_at_fermi_level_per_eV_per_atom": 0.37, "unenhanced_sommerfeld_coefficient_mJ_per_K2_per_mol_of_atoms": 0.86, "density_g_per_cm3": 7.27, "volume_Å3_per_atom": 17.51, "magnetic_order": "none", "dimensions_of_bonding": 3, "is_polar": false, "nearest_neighbours_Å": {"Cu–Ge": 2.33, "Ag–Ge": 2.54, "Y–Ge": 3.12}, "neighbours": {"Y": "8 Ge (4 at 3.12 and 4 at 3.27 Å), 6 Cu (4 at 3.15 and 2 at 3.33 Å) and 2 Ag at 3.33 Å", "Cu1": "4 Ge at 2.54 Å, 4 Ag at 2.91 Å and 4 Y at 3.33 Å", "Cu2": "5 Ge (1 at 2.33 and 4 at 2.45 Å) and 4 Y at 3.15 Å", "Ag": "4 Ge at 2.54 Å, 4 Cu at 2.91 Å and 4 Y at 3.33 Å", "Ge1 and Ge2": "4 Cu at 2.45 Å, 4 Ge at 2.91 Å and 4 Y at 3.27 Å [distorted cuboctahedron]", "Ge3": "3 Cu (1 at 2.33 and 2 at 2.54 Å), 2 Ag at 2.54 Å and 4 Y at 3.12 Å"}, "shortest_distances_of_other_pairs_Å": {"Cu–Cu": 3.94}, "lowest_mixture_of_other_formulas": [{"formula": "YCu2Ge2", "space_group": "I4/mmm", "share_of_atoms": 0.75, "formation_energy_eV_per_atom": -0.552, "structure_is_from": "the Materials Project"}, {"formula": "YAgGe", "space_group": "P-62m", "share_of_atoms": 0.15, "formation_energy_eV_per_atom": -0.72, "structure_is_from": "the Materials Project"}, {"formula": "Ag", "share_of_atoms": 0.05}, {"formula": "Ge", "share_of_atoms": 0.05}], "energy_above_that_mixture_meV_per_atom": 74}, "notes_on_the_results": {"notes": ["No lower state came from starting with parallel or opposed spins."]}, "run_times": {"relaxation_and_ground_state": ["The learned potential PET-MAD, first guess at the structure, which DFT may not use (10 atoms): 10 s on 4 vCPUs (Intel Xeon).", "r²SCAN single point, 10 runs: from 7 s (10 atoms, 216 k-points, light settings) to 51 s (20 atoms, 98 k-points, spin-polarised, light settings) on 4 vCPUs, summing to 3.8 min.", "r²SCAN single point, 2 runs (20 atoms, 108 k-points, spin-polarised, light settings): 25 to 27 s each on 16 vCPUs (AMD EPYC).", "r²SCAN relaxation (10 atoms, 256 k-points, 5 steps): 11 s on 16 vCPUs (AMD EPYC).", "r²SCAN single point with band energies (10 atoms, 256 k-points, bands at 126 k-points): 13 s on 16 vCPUs (Intel Xeon).", "Together these used 36 vCPU-minutes."]}}